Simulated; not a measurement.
{"formula": "Ba2LaInO5", "space_group": "Cmc2_1", "property": "Raman spectrum", "method": {"name": "harmonic modes at Γ, from force constants, Born charges and Raman tensors by perturbation theory in r²SCAN, with Placzek's formula for a powder's areas at 532 nm and 300 K, off resonance", "program": "The DFT code, with our own scripts for the modes, their symmetries and their areas", "known_error": "In our tests on 40 insulators, half of 110 measured Raman lines were met within 1.4%, and nine in ten within 7%; the line of largest area was the one that is measured strongest in 8 of 10 crystals (whose spectra we took from memory), and no efficiency was set against a measured one."}, "notes": ["Strongest means of largest area. Widths aren't calculated, and a narrow line may stand taller.", "Only a few kinds of bond are examined in naming a mode's motion, so it may also stretch others.", "Stability away from Γ wasn't calculated.", "The remaining notes are on the crystal's structure and ground state.", "The gap in r²SCAN is typically 20 to 30% too narrow, by our tests."], "caution": "Some of these results are doubtful; see the notes after them.", "structure": {"cell": {"a": 3.704, "b": 14.863, "c": 11.48}, "sites": [["Ba", "4a", 0, 0.1029, 0], ["Ba", "4a", 0, 0.1366, 0.3992], ["La", "4a", 0, 0.2174, 0.6815], ["In", "4a", 0, 0.4775, 0.2341], ["O", "4a", 0, 0.0491, 0.6519], ["O", "4a", 0, 0.2786, 0.043], ["O", "4a", 0, 0.3267, 0.3053], ["O", "4a", 0, 0.3774, 0.6946], ["O", "4a", 0, 0.4903, 0.91]], "relaxed_in": "r²SCAN", "starting_structure": "a calculated one from the Alexandria database"}, "values": {"lines_allowed_by_symmetry": 51, "strongest_line_cm-1": 523, "strongest_line_percent_of_area": 11, "strongest_line_efficiency_1e-9_per_cm_per_sr": 38, "total_efficiency_1e-9_per_cm_per_sr": 350, "lines": [{"frequency_cm-1": 46, "symmetry": "A2", "area_percent_of_strongest": null, "kinetic_energy_and_motion": "La 47%, Ba 29%"}, {"frequency_cm-1": 51, "symmetry": "A1", "area_percent_of_strongest": 56, "kinetic_energy_and_motion": "Ba 59%, La 19%"}, {"frequency_cm-1": 53, "symmetry": "A2", "area_percent_of_strongest": 4, "kinetic_energy_and_motion": "Ba 95%"}, {"frequency_cm-1": 66, "symmetry": "A1", "area_percent_of_strongest": 8, "kinetic_energy_and_motion": "In 42%, Ba 26%, La 25%"}, {"frequency_cm-1": 69, "symmetry": "B1", "area_percent_of_strongest": 27, "kinetic_energy_and_motion": "Ba 48%, La 41%"}, {"frequency_cm-1": 72, "symmetry": "B2", "area_percent_of_strongest": 2, "kinetic_energy_and_motion": "Ba 55%, La 29%"}, {"frequency_cm-1": 72, "symmetry": "B1", "area_percent_of_strongest": "<1", "kinetic_energy_and_motion": "Ba 96%"}, {"frequency_cm-1": 80, "symmetry": "A2", "area_percent_of_strongest": 16, "kinetic_energy_and_motion": "Ba 71%, La 17%"}, {"frequency_cm-1": 82, "symmetry": "A1", "area_percent_of_strongest": 36, "kinetic_energy_and_motion": "Ba 82%"}, {"frequency_cm-1": 92, "symmetry": "B2", "area_percent_of_strongest": 14, "kinetic_energy_and_motion": "La 39%, Ba 37%"}, {"frequency_cm-1": 101, "symmetry": "B2", "area_percent_of_strongest": 7, "kinetic_energy_and_motion": "Ba 61%, In 29%"}, {"frequency_cm-1": 104, "symmetry": "B2", "area_percent_of_strongest": "<1", "kinetic_energy_and_motion": "Ba 50%, In 37%"}, {"frequency_cm-1": 110, "symmetry": "A2", "area_percent_of_strongest": 1, "kinetic_energy_and_motion": "In 59%, La 30%"}, {"frequency_cm-1": 112, "symmetry": "B1", "area_percent_of_strongest": 5, "kinetic_energy_and_motion": "In 58%, La 25%"}, {"frequency_cm-1": 116, "symmetry": "A1", "area_percent_of_strongest": 7, "kinetic_energy_and_motion": "Ba 37%, In 34%, O 21%"}, {"frequency_cm-1": 125, "symmetry": "B2", "area_percent_of_strongest": 8, "kinetic_energy_and_motion": "Ba 68%, La 22%"}, {"frequency_cm-1": 128, "symmetry": "A1", "area_percent_of_strongest": 14, "kinetic_energy_and_motion": "Ba 49%, O 23%, La 21%"}, {"frequency_cm-1": 143, "symmetry": "B2", "area_percent_of_strongest": 2, "kinetic_energy_and_motion": "Ba 35%, In 33%, O 18%"}, {"frequency_cm-1": 146, "symmetry": "A1", "area_percent_of_strongest": 4, "kinetic_energy_and_motion": "Ba 58%, La 24%, O 17%"}, {"frequency_cm-1": 181, "symmetry": "B2", "area_percent_of_strongest": "<1", "kinetic_energy_and_motion": "Ba 35%, In 24%, La 21%"}, {"frequency_cm-1": 184, "symmetry": "A1", "area_percent_of_strongest": 21, "kinetic_energy_and_motion": "In 42%, La 27%, Ba 17%"}, {"frequency_cm-1": 186, "symmetry": "A2", "area_percent_of_strongest": "<1", "kinetic_energy_and_motion": "O 92%"}, {"frequency_cm-1": 187, "symmetry": "B1", "area_percent_of_strongest": 2, "kinetic_energy_and_motion": "O 89%"}, {"frequency_cm-1": 194, "symmetry": "A1", "area_percent_of_strongest": 4, "kinetic_energy_and_motion": "O 83%"}, {"frequency_cm-1": 201, "symmetry": "B2", "area_percent_of_strongest": 2, "kinetic_energy_and_motion": "O 68%, La 27%"}, {"frequency_cm-1": 212, "symmetry": "A1", "area_percent_of_strongest": 34, "kinetic_energy_and_motion": "O 74%"}, {"frequency_cm-1": 224, "symmetry": "B2", "area_percent_of_strongest": 18, "kinetic_energy_and_motion": "O 90%"}, {"frequency_cm-1": 224, "symmetry": "B1", "area_percent_of_strongest": 9, "kinetic_energy_and_motion": "O 94%"}, {"frequency_cm-1": 230, "symmetry": "A2", "area_percent_of_strongest": 3, "kinetic_energy_and_motion": "O 93%"}, {"frequency_cm-1": 246, "symmetry": "A1", "area_percent_of_strongest": 19, "kinetic_energy_and_motion": "O 77%, La 18%"}, {"frequency_cm-1": 249, "symmetry": "B1", "area_percent_of_strongest": 26, "kinetic_energy_and_motion": "O 95%"}, {"frequency_cm-1": 250, "symmetry": "A2", "area_percent_of_strongest": 27, "kinetic_energy_and_motion": "O 96%"}, {"frequency_cm-1": 259, "symmetry": "B2", "area_percent_of_strongest": 15, "kinetic_energy_and_motion": "O 93%"}, {"frequency_cm-1": 267, "symmetry": "A1", "area_percent_of_strongest": 40, "kinetic_energy_and_motion": "O 91%"}, {"frequency_cm-1": 286, "symmetry": "A2", "area_percent_of_strongest": 36, "kinetic_energy_and_motion": "O 97%"}, {"frequency_cm-1": 291, "symmetry": "B1", "area_percent_of_strongest": 50, "kinetic_energy_and_motion": "O 98%"}, {"frequency_cm-1": 309, "symmetry": "B2", "area_percent_of_strongest": 13, "kinetic_energy_and_motion": "O 98%"}, {"frequency_cm-1": 326, "symmetry": "A1", "area_percent_of_strongest": 23, "kinetic_energy_and_motion": "O 94%"}, {"frequency_cm-1": 336, "symmetry": "B2", "area_percent_of_strongest": 16, "kinetic_energy_and_motion": "O 93%"}, {"frequency_cm-1": 338, "symmetry": "A1", "area_percent_of_strongest": 37, "kinetic_energy_and_motion": "O 81%, In 18%"}, {"frequency_cm-1": 342, "symmetry": "B2", "area_percent_of_strongest": 12, "kinetic_energy_and_motion": "O 93%"}, {"frequency_cm-1": 378, "symmetry": "A1", "area_percent_of_strongest": 87, "kinetic_energy_and_motion": "O 99%"}, {"frequency_cm-1": 425, "symmetry": "A1", "area_percent_of_strongest": 31, "kinetic_energy_and_motion": "O 99%"}, {"frequency_cm-1": 428, "symmetry": "B2", "area_percent_of_strongest": "<1", "kinetic_energy_and_motion": "O 92%"}, {"frequency_cm-1": 446, "symmetry": "B2", "area_percent_of_strongest": 5, "kinetic_energy_and_motion": "O 94%"}, {"frequency_cm-1": 481, "symmetry": "A1", "area_percent_of_strongest": 43, "kinetic_energy_and_motion": "O 95%; stretches In–O"}, {"frequency_cm-1": 500, "symmetry": "B2", "area_percent_of_strongest": 4, "kinetic_energy_and_motion": "O 96%; stretches In–O"}, {"frequency_cm-1": 500, "symmetry": "B1", "area_percent_of_strongest": 8, "kinetic_energy_and_motion": "O 92%; stretches In–O"}, {"frequency_cm-1": 500, "symmetry": "A2", "area_percent_of_strongest": "<1", "kinetic_energy_and_motion": "O 92%; stretches In–O"}, {"frequency_cm-1": 523, "symmetry": "A1", "area_percent_of_strongest": 100, "kinetic_energy_and_motion": "O 98%; stretches In–O"}, {"frequency_cm-1": 541, "symmetry": "B2", "area_percent_of_strongest": 17, "kinetic_energy_and_motion": "O 92%; stretches In–O"}], "optical_modes_by_where_symmetry_allows_them": {"Raman": "9A2", "Raman and infrared": "17A1 + 8B1 + 17B2"}, "mean_electronic_permittivity": 4.15}, "ground_state": {"method": "r²SCAN", "program": "dft", "energy_above_hull_meV_per_atom": 53, "magnetic_order": "none"}, "notes_on_the_results": {"notes": ["Its lines under 50 cm⁻¹ aren't counted among the strongest, in the shares or in the efficiencies. They lie close to the laser's own line, and their areas go nearly as the inverse square of an unsure frequency. As calculated, and in percent of the strongest line above 50 cm⁻¹, the area is 5 at 46 cm⁻¹.", "The line at 378 cm⁻¹ is 87% as strong as the strongest, so a small error could make them change places.", "In the vibration at 523 cm⁻¹, with the largest move of an atom taken as 0.1 Å, the first-order changes of length include +0.01 to +0.11 Å for In–O (2.08 to 2.39 Å long, and changing most at 2.08), −0.09 to −0.01 Å for La–O (2.38 to 2.52 Å long, and changing most at 2.38) and −0.03 to +0.03 Å for Ba–O (2.65 to 3.09 Å long, and changing most at 2.70).", "For the three strongest lines above 50 cm⁻¹, the sites with at least 15% of the kinetic energy are: O5 (43%) and O4 (38%) in the A1 line at 523 cm⁻¹; O2 (41%), O3 (27%) and O4 (16%) in the A1 line at 378 cm⁻¹; Ba2 (39%), Ba1 (20%) and La (19%) in the A1 line at 51 cm⁻¹. An element's sites are numbered in the structure's order.", "Polar modes are given at their transverse frequencies, with only the Raman area that is scattered within about 15 cm⁻¹ of those. Their longitudinal and oblique waves scatter at other frequencies, up to 558 cm⁻¹, and are left out of the lines, the total and the shares."]}, "run_times": {"this_property": ["r²SCAN DFPT Γ-point phonons, permittivity and Born charges with their ground state (18 atoms, 48 k-points, further k-points of its own for the field's response): 40 s on 16 vCPUs (AMD EPYC).", "r²SCAN DFPT Raman tensors and χ⁽²⁾ with their ground state (18 atoms, 12 k-points, 81-point k-mesh for the density and further k-points of its own for the field's response): 3.5 min on 16 vCPUs (Intel Xeon).", "Together these used 67 vCPU-minutes."]}}